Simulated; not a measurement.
{"formula": "LiCa2CeTe4", "space_group": "P2/m", "property": "relaxed structure and formation energy", "method": {"name": "r²SCAN+rVV10", "program": "dft"}, "notes": ["A learned potential took the relaxation's first steps, and DFT finished it. No distortion of lower symmetry was looked for, except any that an order of spins or orbitals brings, so the crystal may be unstable against one.", "The values with spin–orbit coupling rest on a further run, with no atom moved and the spins started along c. All the others leave it out.", "The hull is built from a list of measured and predicted phases of these elements, in the same method. Most of those were relaxed by a learned potential and then loosely by DFT, which in a few left the potential's cell as it was.", "A label such as Ca1 counts that element's sites, in the structure's order.", "The formation energy is relative to bcc Li, fcc Ca, fcc Ce and trigonal Te.", "Our list of phases has no other structure of this formula, so none was compared.", "r²SCAN leaves the 4f electron of trivalent Ce at the Fermi level, which can make an insulator a metal. A partly filled 4f shell has several states in r²SCAN, and a calculation can end in one that is up to 0.1 eV per atom above the lowest.", "Its gap is called direct or indirect in the zone of the magnetic cell, which is twice as large as the crystal's primitive cell and folds its bands.", "Beside the open 4f shell of trivalent Ce, Eu or Yb, the gap in r²SCAN+rVV10 usually opens at the 4f levels, and was 4 to 8 times too narrow in our tests on five oxides.", "r²SCAN+rVV10 can choose the wrong magnetic order, or give one to a crystal that really has none.", "The moment on Ce is the spin alone, without the orbital moment, which opposes the spin and is usually larger."], "values": {"formation_energy_eV_per_atom": -1.7, "energy_above_hull_meV_per_atom": 28, "cohesive_energy_eV_per_atom": 4.25, "band_gap_eV": 0.75, "gap_is_direct": true, "least_direct_gap_eV": 0.75, "density_g_per_cm3": 4.84, "volume_Å3_per_atom": 31.6, "magnetic_order": "antiferromagnetic", "kind_of_order_is_decided_in_this_method": true, "net_moment_μB_per_formula_unit": 0.0, "formation_energy_with_spin_orbit_eV_per_atom": -1.692, "band_gap_with_spin_orbit_eV": 0.69, "dimensions_of_bonding": 3, "is_polar": false, "nearest_neighbours_Å": {"Li–Te": 3.09, "Ca–Te": 3.13, "Ce–Te": 3.14}, "neighbours": {"Li": "6 Te (2 at 3.09 and 4 at 3.15 Å) [LiTe₆ octahedron]", "Ca1": "6 Te (2 at 3.13 and 4 at 3.16 Å) [CaTe₆ octahedron]", "Ca2": "6 Te at 3.19 Å [CaTe₆ octahedron]", "Ce": "6 Te (2 at 3.14 and 4 at 3.19 Å) [CeTe₆ octahedron]", "Te1": "1 Li at 3.09 Å, 3 Ca (2 at 3.16 and 1 at 3.19 Å) and 2 Ce at 3.19 Å", "Te2": "3 Ca (1 at 3.13 and 2 at 3.19 Å), 1 Ce at 3.14 Å and 2 Li at 3.15 Å"}, "lowest_mixture_of_other_formulas": [{"formula": "CaTe", "space_group": "Fm-3m", "share_of_atoms": 0.5, "formation_energy_eV_per_atom": -1.927, "structure_is_from": "the Materials Project"}, {"formula": "Ce2Te3", "space_group": "Pnma", "share_of_atoms": 0.312, "formation_energy_eV_per_atom": -1.74, "structure_is_from": "the Materials Project"}, {"formula": "Li2Te", "space_group": "Fm-3m", "share_of_atoms": 0.188, "formation_energy_eV_per_atom": -1.178, "structure_is_from": "the Materials Project"}], "energy_above_that_mixture_meV_per_atom": 28}, "structure": {"cell": {"a": 7.678, "b": 4.503, "c": 7.734, "beta": 109}, "sites": [["Li", "1a", 0, 0, 0], ["Ca", "1f", 0, 0.5, 0.5], ["Ca", "1g", 0.5, 0, 0.5], ["Ce", "1e", 0.5, 0.5, 0], ["Te", "2m", 0.244, 0, 0.7522], ["Te", "2n", 0.2467, 0.5, 0.2472]], "relaxed_in": "r²SCAN+rVV10", "before_relaxation": {"source": "a calculated one from the Alexandria database", "space_group": "P2/m", "cell": {"a": 7.717, "b": 4.509, "c": 7.768, "beta": 108.99}, "sites": [["Li", "1a", 0, 0, 0], ["Ca", "1f", 0, 0.5, 0.5], ["Ca", "1g", 0.5, 0, 0.5], ["Ce", "1e", 0.5, 0.5, 0], ["Te", "2m", 0.245, 0, 0.7538], ["Te", "2n", 0.2464, 0.5, 0.2451]]}}, "notes_on_the_results": {"notes": ["A run with spin–orbit coupling can settle in several states, so it was started both afresh and from the saved density of a run without the coupling. The start from the density gives the values with the coupling, since it ended 148 meV per Ce atom below the fresh start, which had a gap of 0.44 eV. These starts can't rule out a still lower state. Each run that read the density was on the DFT code, and its time includes a repeat of the run that saved it.", "Through its 6 Te, Li shares edges with 2 Li, 6 Ca and 4 Ce, and corners with 6 Ca. Through its 6 Te, Ca1 shares edges with 4 Li, 6 Ca and 2 Ce, and corners with 6 Ce. Through its 6 Te, Ca2 shares edges with 2 Li, 6 Ca and 4 Ce, and corners with 6 Li. Through its 6 Te, Ce shares edges with 4 Li, 6 Ca and 2 Ce, and corners with 6 Ca."], "on_the_method": {"known_error": "On compounds with a large volume per atom in our tests, it missed measured formation enthalpies by 0.06 eV per atom and volumes by 1.7% on average. Its competing phases and elements may have used any of our builds. Put on one zero, their energies agreed within 0.13 meV per atom in nine of ten, but about one magnetic run in fifty ended in another state."}}, "run_times": {"relaxation_and_ground_state": ["The learned potential PET-MAD, first guess at the structure, which DFT may not use (8 atoms): 10 s on 4 vCPUs (AMD EPYC).", "r²SCAN+rVV10 single point, 4 runs (8 atoms, spin-polarised): from 48 s to 1.9 min (both of those: 80 k-points, light settings) on 4 vCPUs (Intel Xeon), summing to 5.5 min.", "r²SCAN+rVV10 single point, 13 runs (spin-polarised): from 12 s (16 atoms, 40 k-points, light settings) to 7.7 min (16 atoms, 72 k-points) on 16 vCPUs, summing to 23 min.", "r²SCAN+rVV10 relaxation, 4 runs (spin-polarised): from 79 s (8 atoms, 144 k-points, 2 steps) to 14 min (16 atoms, 48 k-points, 4 steps) on 16 vCPUs (Intel Xeon), summing to 23 min.", "r²SCAN+rVV10 single point (8 atoms, 80 k-points, light settings): 24 s on 4 vCPUs (Intel Xeon).", "r²SCAN+rVV10 single point with band energies, 3 runs (16 atoms, spin-polarised): from 91 s (3×3×3 k-mesh, bands at 13 k-points) to 2.9 min (72 k-points, bands at 28 k-points) on 16 vCPUs (Intel Xeon), summing to 6.8 min.", "r²SCAN+rVV10+SOC single point with band energies, 2 runs (16 atoms, 3×3×3 k-mesh): 11 min (bands at 13 k-points) and 47 min (with a search for the band edges over many further k-points) on 16 vCPUs (Intel Xeon).", "r²SCAN+rVV10+SOC single point with band energies (16 atoms, 3×3×3 k-mesh, bands at 13 k-points): 40 min on 4 vCPUs (Intel Xeon).", "Together these used 33 vCPU-hours."]}}